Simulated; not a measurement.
{"formula": "Sr2YTaO6", "space_group": "I4/m", "property": "band gap under pressure", "method": {"name": "r²SCAN, from cells of slightly less and more volume with the shape and atoms relaxed, at 0 K", "program": "dft", "known_error": "In our tests of r²SCAN on nine mostly stiff crystals without moments, the gap's dE/d ln V was on average 1.0 eV from the measured one and its dE/dP 7 meV per GPa, though a soft crystal's error per GPa can be many times that."}, "notes": ["The slopes leave out spin–orbit coupling, which can change them.", "The remaining notes are on the crystal's structure and ground state.", "A real form can lie above another if it is made at high pressure or temperature. DFT can also misrank two forms, as r²SCAN puts rutile above anatase, and hcp Co above bcc.", "In a wide-gap oxide of Ti, V, Nb, Ta, Mo or W, the gap in r²SCAN is typically 0 to 15% below the measured edge of absorption, by our tests."], "caution": "Some of these results are doubtful; see the notes after them.", "values": {"gap_slope_with_pressure_meV_per_GPa": null, "gap_slope_with_log_volume_eV": null, "least_direct_gap_slope_with_log_volume_eV": null, "hydrostatic_bulk_modulus_GPa": 145}, "structure": {"cell": {"a": 5.795, "c": 8.411}, "sites": [["Sr", "4d", 0, 0.5, 0.25], ["Y", "2a", 0, 0, 0], ["Ta", "2b", 0, 0, 0.5], ["O", "4e", 0, 0, 0.2633], ["O", "8h", 0.2029, 0.3278, 0]], "relaxed_in": "r²SCAN", "starting_structure": "a calculated one from the Materials Project"}, "ground_state": {"method": "r²SCAN", "program": "dft", "energy_above_hull_meV_per_atom": 16, "band_gap_eV": 4.44, "band_gap_with_spin_orbit_eV": 4.36, "magnetic_order": "none"}, "notes_on_the_results": {"notes": ["With 2% less and more volume (steps of 0.02 in ln V), and the shape and atoms relaxed, the pressure changes by +3.03 and −2.79 GPa, which is a bulk modulus of 145 GPa. Each 1% of volume changes a by 0.39% and c by 0.22%.", "The r²SCAN gap changes by +33 meV when squeezed and by −67 meV when stretched. Those make no single slope. The squeezed side alone gives a dE/d ln V of −1.66 eV and the stretched side −3.37, and neither counts as a result.", "The least direct gap changes by +48 meV when squeezed and by −72 meV when stretched. Those make no single slope. The squeezed side alone gives a dE/d ln V of −2.39 eV and the stretched side −3.60, and neither counts as a result.", "A small strain leads to a lower energy, so the structure may be unstable, and these results are for it with its symmetry kept.", "The remaining notes are on the crystal's structure and ground state.", "The crystal lies 16 meV per atom above another structure of this formula, a measured one (COD 2100266) in space group P2_1/c."]}, "run_times": {"this_property": ["r²SCAN relaxation in a fixed cell, 5 runs (10 atoms, 300 k-points): from 6 s (2 steps) to 10 s (4 steps) on 16 vCPUs (AMD EPYC), summing to 40 s.", "r²SCAN single point with band energies, 3 runs (10 atoms, 4×4×4 k-mesh): from 8 s (bands at 46 k-points) to 10 s (bands at 45 k-points) on 4 vCPUs (AMD EPYC), summing to 27 s.", "Together these used 12 vCPU-minutes."]}}